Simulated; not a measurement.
{"formula": "TlGa2NpBr6", "space_group": "P2_1/c", "property": "magnetic ground state among collinear orders", "method": {"name": "r²SCAN+U (U = 1 eV on Np)", "program": "dft", "known_error": "Our tests don't give its error for the magnetic order of a compound of Np or Pu, and it can choose the wrong order, or give one to a crystal that really has none."}, "notes": ["The moments are spins alone, and a site's is that within a sphere whose radius is about 0.4 of its atom's shortest bond.", "The values with spin–orbit coupling rest on a further run, with no atom moved and the spins started along c. All the others leave it out. A small change in an actinide's spin doesn't show that the coupling matters little.", "The moments on neptunium are the spins alone, without the orbital moment, which opposes the spin and is usually as large or larger. The real moments on neptunium, and their order, may be quite different, or they may vanish.", "With spin–orbit coupling a gap in r²SCAN+U is usually too narrow, so it needn't be nearer the real one than the gap without."], "caution": "Some of these results are doubtful; see the notes after them.", "structure": {"cell": {"a": 7.581, "b": 8.485, "c": 12.949, "beta": 122.22}, "sites": [["Tl", "2a", 0, 0, 0], ["Ga", "4e", 0.2127, 0.0582, 0.7358], ["Np", "2d", 0.5, 0, 0.5], ["Br", "4e", 0.115, 0.1536, 0.4424], ["Br", "4e", 0.2723, 0.705, 0.4126], ["Br", "4e", 0.4449, 0.0785, 0.2649]], "relaxed_in": "r²SCAN+U (U = 1 eV on Np)", "starting_structure": "a calculated one from the Alexandria database"}, "values": {"magnetic_order": "ferromagnetic", "kind_of_order_is_decided_in_this_method": false, "net_moment_μB_per_formula_unit": 4.0, "magnetisation_T": 0.13, "site_moments_μB": {"Np": 3.78}, "with_spin_orbit": {"sizes_of_spin_moments_μB": {"Np": 3.65}, "net_spin_moment_μB_per_formula_unit": 3.88}, "without_it_on_the_same_k_points": {"sizes_of_spin_moments_μB": {"Np": 3.78}, "net_spin_moment_μB_per_formula_unit": 4.0}, "list_of_orders": [{"order": "spins opposed in all of the Np–Np pairs at 7.58 Å and half at 7.74 Å", "energy_meV_per_magnetic_atom": -1.7}, {"order": "spins opposed in none of the Np–Np pairs at 7.58 Å and half at 7.74 Å", "energy_meV_per_magnetic_atom": -1.2}, {"order": "spins opposed in all of the Np–Np pairs at 7.58 Å and all at 7.74 Å", "energy_meV_per_magnetic_atom": -0.4}, {"order": "spins opposed in all of the Np–Np pairs at 7.58 Å and none at 7.74 Å", "energy_meV_per_magnetic_atom": -0.4}, {"order": "parallel spins", "energy_meV_per_magnetic_atom": 0}]}, "ground_state": {"method": "r²SCAN+U", "program": "dft", "energy_above_hull_meV_per_atom": 106}, "notes_on_the_results": {"notes": ["By their coarse meshes of k-points, the list's energies can be several meV off.", "The crystal's relaxation moved far from the starting structure.", "The magnetic order is undecided, since the lowest states are too close to rank with confidence. One of them has opposed spins and no net moment, and the values are for another. The spins lie 7.6 Å or more apart and hardly couple, so they would be paramagnetic at all but the lowest temperatures.", "This is the lowest state found from six collinear starts. The list's distances and energies, per Np, are from rougher runs with fewer k-points, on the structure relaxed from parallel spins. With the full k-points, and relaxed only where that promised a gain, the best other state lies within 0.1 meV per Np of it. In the rougher runs, an opposed order at −0.4 meV per Np has a gap in r²SCAN+U that is 0.09 eV wider than parallel spins'. The list leaves out further states, from +0.2 up.", "The electrons with a U may settle in several states, and this is the lowest that a search found in this cell."]}}